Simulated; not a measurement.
{"formula": "Mg8AgSn2", "space_group": "C2/m", "property": "plasma frequency and Fermi velocity", "method": {"name": "r²SCAN", "program": "The DFT code and BoltzTraP2 26.3.1", "known_error": "In our tests on 28 metals, its plasma frequencies missed the measured ones by 13% in the median and were mostly too high, most of all in the magnets Fe and FeSn, at 1.7 and 2.6 times the measured."}, "notes": ["BoltzTraP2 interpolated the bands from 1978 irreducible k-points. The sums over the Fermi surface are at 300 K, without spin–orbit coupling. The plasma frequency is Drude's, unscreened. All electrons are taken to have one mean free path λ, which isn't calculated. Correlations that make electrons heavier are left out."], "values": {"plasma_frequency_eV": 4.41, "rms_fermi_velocity_1e5_m_per_s": 7.14, "resistivity_times_mean_free_path_1e-16_ohm_m2": 19.6, "lowest_plasma_frequency_eV": 4.37, "highest_plasma_frequency_eV": 4.46, "resistivity_times_mean_free_path_along_best_axis_1e-16_ohm_m2": 18.8, "resistivity_times_mean_free_path_along_worst_axis_1e-16_ohm_m2": 20.2}, "structure": {"cell": {"a": 16.163, "b": 4.728, "c": 6.971, "beta": 113.05}, "sites": [["Mg", "4i", 0.0903, 0, 0.4298], ["Mg", "4i", 0.1579, 0, 0.9291], ["Mg", "4i", 0.3182, 0, 0.7463], ["Mg", "4i", 0.4768, 0, 0.2007], ["Ag", "2a", 0, 0, 0], ["Sn", "4i", 0.3191, 0, 0.323]], "relaxed_in": "r²SCAN", "starting_structure": "a calculated one from the Alexandria database"}, "ground_state": {"method": "r²SCAN", "program": "dft", "energy_above_hull_meV_per_atom": 93, "magnetic_order": "none"}, "notes_on_the_results": {"notes": ["The plasma frequency is 4.46 eV at 11° from c, 4.39 at 11° from the normal to the bc plane and 4.37 along b, with a root mean square of 4.41. On their own k-mesh, these sums have 0.33 states per eV and atom at the Fermi level.", "The resistivity times λ is 18.8 × 10⁻¹⁶ Ω m² at 19° from c, 19.9 along b and 20.2 at 19° from the normal to the bc plane, with a harmonic mean of 19.6."]}, "run_times": {"this_property": ["r²SCAN single point with band energies, 8 runs (11 atoms, 200 k-points): from 13 s (bands at 94 k-points) to 25 s (bands at 989 k-points) on 16 vCPUs (AMD EPYC), summing to 2.6 min.", "BoltzTraP2, band interpolation and Boltzmann transport, 4 runs (11 atoms): from 9 s (7 bands, 94 irreducible k-points) to 34 s (8 bands, 1,978 irreducible k-points) on 4 vCPUs (AMD EPYC), summing to 66 s.", "Together these used 46 vCPU-minutes."]}}